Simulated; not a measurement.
{"formula": "C7H7ClCuN", "space_group": "P2_1/c", "property": "refractive index and optical absorption", "method": {"name": "r²SCAN+rVV10 by independent particles, moved to HSE06's gap, without excitons, local fields, phonons or spin–orbit coupling", "program": "dft", "known_error": "In our tests on 54 crystals with direct gaps over 1.2 eV, it missed the refractive index measured below the gap by 3% on average, while Abbe numbers were about a quarter too high, and absorption near the edge was often only half the measured."}, "notes": ["Local fields would lower the index and the absorption most for light polarised perpendicular to its layers. In our tests on four layered semiconductors, that index less the one within the layers was 0.2 to 0.6 too high, so a large birefringence may be half the real one, and a small one many times too small or of the wrong sign.", "The onsets share the error of HSE06's gap. In our tests on 80 compounds of Cu or Ag, HSE06 missed the measured gap by 0.35 eV on average, and was usually too narrow.", "The remaining notes are on the crystal's structure and ground state.", "r²SCAN binds monovalent Cu in halides too weakly against divalent Cu and the metal, by 0.3 to 0.5 eV for each Cu atom in our tests against measurement. So it makes the real CuCl, CuBr and CuI unstable, and halides with less Cu too stable.", "r²SCAN+rVV10 puts Cu's and Ag's filled d levels too high, so such a compound's gap is typically 0.6 to 1.1 eV too narrow, and can close."], "structure": {"cell": {"a": 7.858, "b": 9.354, "c": 10.476, "beta": 109.89}, "sites": [["N", "4e", 0.1641, 0.0112, 0.2879], ["H", "4e", 0.036, 0.5717, 0.1352], ["H", "4e", 0.1118, 0.7073, 0.5231], ["H", "4e", 0.198, 0.2195, 0.5852], ["H", "4e", 0.2793, 0.0594, 0.8005], ["H", "4e", 0.341, 0.5646, 0.6971], ["H", "4e", 0.4861, 0.1308, -0.0092], ["H", "4e", 0.5238, 0.2448, 0.1406], ["Cu", "4e", 0.3531, 0.1219, 0.4248], ["C", "4e", 0.0079, 0.5098, 0.2131], ["C", "4e", 0.0721, 0.6463, 0.5963], ["C", "4e", 0.1076, 0.1455, 0.9073], ["C", "4e", 0.1449, 0.0649, 0.8072], ["C", "4e", 0.2014, 0.5674, 0.6934], ["C", "4e", 0.2457, 0.2247, 0.0127], ["C", "4e", 0.4315, 0.2085, 0.0436], ["Cl", "4e", 0.3921, 0.5748, 0.1177]], "relaxed_in": "r²SCAN+rVV10", "starting_structure": "a measured one from the Crystallography Open Database"}, "values": {"refractive_index_at_long_wavelengths": 1.87, "electronic_permittivity": 3.5, "refractive_index_at_589_nm": 1.95, "refractive_index_at_589_nm_by_polarisation": {"along c": 1.84, "along b": 1.91, "perpendicular to the bc plane": 2.1}, "birefringence_at_long_wavelengths": 0.206, "birefringence_at_589_nm": 0.263, "abbe_number": 13, "onset_of_direct_absorption_at_1_per_μm_eV": 3.41, "onset_above_band_gap_eV": 0.05, "onset_of_direct_absorption_at_10_per_μm_eV": 3.47, "direct_absorption_at_589_nm_per_μm": 0, "efficiency_of_an_ideal_solar_cell_0.5_μm_thick_by_direct_absorption_percent": 1.6}, "ground_state": {"method": "r²SCAN+rVV10", "program": "dft", "energy_above_hull_meV_per_atom": 216, "magnetic_order": "none"}, "notes_on_the_results": {"notes": ["Every transition is moved up by 1.09 eV, which makes the least direct gap 3.41 eV, as in HSE06. The band gap in HSE06 is 3.36 eV, and without phonons nothing is absorbed between the two.", "The transition across r²SCAN+rVV10's least direct gap, at Γ, is forbidden or nearly so: its Kane energy 2|p|²/m is under 0.01 eV. The first transition at that point whose mean Kane energy is 1 eV or more lies 0.67 eV higher. But absorption is strong just above that gap, so the transition across the least direct gap doesn't describe the edge.", "The polarisations' onsets lie close together: their spread, from where one reaches 1 per μm to where all do, is 0.04 eV.", "Up to 10 eV, the mean ε₂, smoothed by 0.1 eV, has 5 peaks, of which the lowest in energy and the most prominent are 4.2 at 4.1 eV, 3.9 at 5.5 eV, 3.7 at 6.6 eV and 1.9 at 7.6 eV."]}, "run_times": {"this_property": ["HSE06 single point with band energies (68 atoms, 20 k-points, bands at 8 k-points): 63 s on 32 vCPUs (AMD EPYC).", "r²SCAN+rVV10 single point with independent-particle optics (68 atoms, 24 k-points, 303 bands, k·p interpolation between the k-points): 47 s on 16 vCPUs (AMD EPYC).", "r²SCAN+rVV10 single point with independent-particle optics (68 atoms, 24 k-points, 1 k-point for the optics, 89 empty bands): 35 s on 16 vCPUs (AMD EPYC).", "Together these used 55 vCPU-minutes."]}}